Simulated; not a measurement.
{"formula": "ZrO2", "space_group": "P2_1/c", "property": "point defect", "of": {"defect": "Hf on Zr's site"}, "method": {"name": "HSE06 supercell at one k-point, with the atoms held where r²SCAN left them after a search in PBEsol, and corrected for its size", "program": "VASP 6.6.1, with our DFT code for the band gap and the permittivities, and pydefect 0.10.1 for the correction"}, "notes": ["Charges from +2 to −2 were calculated, in a supercell of 72 atoms whose images lie 9.6 Å apart. There, at one mean-value k-point, away from Γ, VASP relaxed 16 defect structures with PBEsol, and then, with r²SCAN, the best at each charge that the defect held. A relaxation stops, often at its first step in the second functional, once it is predicted to gain under 4 meV more in the first or 8 meV in the second, and that gain is counted. One that runs out of steps may have up to 50 meV left. The size correction (after Kumagai and Oba) uses a static permittivity of 17 to 23 by axis.", "An electron that might trap itself beside it wasn't sought.", "The remaining notes are on the crystal's structure and ground state.", "The gap in r²SCAN is typically 20 to 30% too narrow, by our tests."], "caution": "Some of these results are doubtful; see the notes after them.", "values": {"stable_charges": null, "transition_levels": null}, "structure": {"cell": {"a": 5.154, "b": 5.226, "c": 5.331, "beta": 99.41}, "sites": [["Zr", "4e", 0.2239, 0.0421, 0.2903], ["O", "4e", 0.0503, 0.7573, 0.0222], ["O", "4e", 0.4311, 0.1671, 0.6554]], "relaxed_in": "r²SCAN", "starting_structure": "a calculated one from the Open Quantum Materials Database"}, "ground_state": {"method": "r²SCAN", "program": "our DFT code", "energy_above_hull_meV_per_atom": 0, "magnetic_order": "none"}, "notes_on_the_results": {"notes": ["VASP then ran HSE06 on three of the defect's structures and on the perfect cell, with the atoms held. Those are the states that were stable in r²SCAN or might become so, with any other spin that lay lowest in PBEsol but that neither of the two could hold, and the hybrid hasn't tested any other charge. The valence-band top is the perfect cell's highest level, moved by r²SCAN's step from its k-point to the true top, and the gap of 5.2 eV is HSE06's by our DFT code.", "Its levels in HSE06 aren't settled, since the study in r²SCAN, with self-interaction taken out, traps a hole on it, and the hybrid binds it less than that study does, and by under 0.6 eV if at all, on a structure from that study.", "Counting from the valence-band top, the study from r²SCAN's energies, in the same gap, has (+2/+1) at 0.29 eV; (+1/0) at 0.44 eV. That study's energy at a charge of +1 isn't plain r²SCAN's, whose self-interaction tends to spread a carrier. The trapped hole's energy is taken from its orbital, as calculated in the same structure without that carrier. Not all of that study's levels are settled.", "These further numbers aren't settled. By HSE06's own states, at +2, +1 and 0, the metastable (+1/0) lies 0.21 eV above the valence-band top, and (+2/0) lies 0.43 eV above the valence-band top.", "The remaining notes are on the crystal's structure and ground state.", "The crystal's relaxation moved far from the starting structure."], "on_the_method": {"known_error": "This sort of defect wasn't checked systematically, but donors' levels deeper than 0.1 eV were 0.3 eV from measured ones on average, and anion vacancies' 0.5 eV."}}, "run_times": {"this_property": ["Our DFT code, r²SCAN single point (12 atoms, 72 k-points): 22 s on 4 vCPUs (Intel Xeon).", "Our DFT code, HSE06 single point with band energies (12 atoms, 40 k-points, bands at 3 k-points): 31 s on 16 vCPUs (AMD EPYC).", "Our DFT code, r²SCAN single point with band energies (12 atoms, 126 k-points, bands at 4 k-points): 12 s on 4 vCPUs (Intel Xeon).", "Our DFT code, r²SCAN DFPT Γ-point phonons, permittivity and Born charges with their ground state (12 atoms, 72 k-points, further k-points of its own for the field's response): 23 s on 16 vCPUs (AMD EPYC).", "pydefect, finite-size charge corrections, 22 runs: 2 to 5 s each on 4 vCPUs, summing to 64 s.", "Its runs, timed or not, include those on the perfect crystal, and the semilocal search for the defect's structures."]}}